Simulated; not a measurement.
{"material": "amorphous In₁₂Ge₁₁Te₇₇", "nominal_atomic_percent": {"Ge": 11.0, "In": 12.0, "Te": 77.0}, "how_its_cells_were_made": "A learned potential (a NEP) cooled 6 melts of about 100 atoms (starting temperature 1200 K) at 0.7 K/ps, under 0.3 GPa, and another, PET-MAD, annealed them. VASP, in r²SCAN+rVV10 without spin, then relaxed each glass's atoms and volume at 0 K. The melts were cooled under a load, which was chosen to bring six trial glasses near their measured densities. So fast a quench leaves more disorder than a real glass has, and the composition may really crystallise or unmix.", "cell": "Number 6 of 6. One cell's values scatter about the glass's.", "atoms_in_the_cell": {"Ge": 11, "In": 12, "Te": 77}, "structure": {"method": "A learned potential's quench, last relaxed in r²SCAN+rVV10 by our DFT code.", "cubic_cell_side_angstrom": 15.182, "positions_angstrom": {"Ge": [[9.27, 14.48, 0.64], [11.22, 11.79, 8.62], [11.28, 10.0, 11.56], [2.4, 11.12, 6.56], [12.94, 5.42, 4.22], [6.97, 1.7, 8.55], [0.92, 3.19, 2.11], [0.92, 1.58, 10.79], [11.19, 6.24, 11.18], [14.92, 10.32, 9.14], [6.33, 8.6, 3.95]], "In": [[12.61, 5.09, 15.0], [8.55, 14.82, 4.35], [13.21, 11.13, 14.59], [3.28, 7.64, 6.93], [2.68, 2.87, 7.37], [14.54, 13.62, 5.75], [0.92, 13.2, 13.78], [5.41, 2.45, 1.28], [3.78, 0.88, 12.92], [0.69, 13.16, 2.23], [4.89, 5.03, 4.76], [7.75, 5.16, 13.68]], "Te": [[0.78, 10.38, 13.56], [11.79, 2.83, 9.57], [9.7, 1.92, 5.53], [9.85, 1.59, 11.05], [10.34, 11.0, 14.24], [6.79, 10.25, 2.01], [0.31, 1.51, 8.28], [7.21, 13.69, 6.65], [6.2, 14.89, 12.18], [13.78, 2.51, 0.72], [14.74, 7.75, 10.32], [8.89, 7.62, 11.84], [7.01, 4.16, 2.99], [13.48, 11.72, 11.63], [12.91, 7.96, 12.72], [12.72, 13.78, 9.39], [12.04, 7.54, 5.44], [1.92, 14.34, 11.44], [8.51, 8.8, 9.26], [3.07, 13.02, 0.56], [13.99, 1.82, 12.29], [13.52, 5.38, 7.85], [7.46, 3.65, 10.25], [1.29, 13.09, 7.79], [1.58, 6.74, 11.99], [10.4, 13.43, 2.71], [2.65, 10.43, 10.31], [4.4, 10.2, 8.09], [5.04, 4.8, 9.42], [1.79, 5.48, 8.02], [2.77, 10.18, 0.34], [0.7, 0.11, 3.95], [10.39, 7.9, 3.2], [11.0, 4.76, 2.61], [12.27, 9.4, 8.64], [5.06, 12.43, 11.68], [3.89, 8.35, 11.68], [4.94, 5.49, 12.89], [10.46, 4.42, 13.08], [9.42, 1.94, 0.75], [13.19, 9.1, 1.52], [7.17, 2.3, 14.21], [9.16, 9.89, 6.27], [13.72, 3.5, 5.78], [7.07, 2.55, 6.06], [8.75, 15.06, 9.09], [4.45, 14.11, 6.46], [1.54, 4.44, 14.88], [4.42, 0.93, 8.7], [3.86, 7.63, 3.98], [0.74, 9.11, 6.63], [3.27, 2.8, 4.61], [6.06, 15.14, 2.88], [2.86, 3.19, 11.56], [13.35, 11.35, 4.63], [7.29, 6.31, 1.08], [4.15, 5.39, 0.43], [5.95, 6.28, 7.18], [10.56, 12.45, 6.2], [3.7, 11.81, 4.44], [12.34, 15.0, 6.83], [6.76, 13.8, 0.6], [0.17, 5.85, 3.12], [11.16, 7.73, 15.07], [6.2, 8.89, 14.79], [6.96, 10.69, 12.76], [2.98, 1.12, 0.46], [0.36, 10.5, 3.05], [8.93, 11.43, 9.97], [10.71, 4.96, 8.05], [11.95, 2.05, 2.81], [8.23, 6.92, 4.78], [14.04, 4.6, 12.36], [10.25, 13.69, 13.52], [6.52, 10.75, 5.45], [13.88, 13.79, 0.23], [15.16, 6.84, 0.49]]}}, "density": {"method": "The volume that VASP's r²SCAN+rVV10 gave after the learned potential's quench.", "known_error": "It was about 4% under the measured density in 32 chalcogenide glasses and films.", "g_per_cm3": 5.7}, "thermal_conductivity": {"method": "Calculated by the harmonic theory of Allen and Feldman, in r²SCAN+rVV10 without spin, by our plane-wave PAW DFT code. That relaxed the cell's atoms again at its volume, to 0.003 eV/Å, and found its force constants by perturbation theory, at 300 eV and Γ. They were interpolated to 4×4×4 wavevectors, with the long-ranged forces of the Born charges. A mode's diffusivity sums its couplings to the others by the heat flux, and we gave that sum's delta function a Gaussian's standard deviation of 0.27 meV, which is four spacings of the lower half of the modes. The modes have Bose–Einstein statistics, and the structure is frozen at every temperature. Anharmonicity, the long free paths of sound waves, any electrons' heat and a film's interfaces are left out.", "known_error": "It usually reads low, and it failed its check on changes. For about 35 chalcogenide glasses and films at room temperature, it gave a median of about 0.75 of the measured value, and 0.6 to 1.15 for eight in ten. Most bulk selenides read about 0.7, as did Ge₂Sb₂Te₅, the best-measured film, while one laboratory's films and two Te-rich glasses mostly read high. It followed the changes among bulk Ge–Ga–Se glasses, but among like tellurides it did worse than assuming none. Other temperatures are unchecked, and many such glasses soften or crystallise below 600 K.", "cautions": ["Some of these results are doubtful; see the notes after them."], "at_300_k_w_per_m_k": 0.139, "along_x_y_and_z_at_300_k_w_per_m_k": [0.136, 0.133, 0.146], "by_temperature_w_per_m_k": {"100 K": 0.131, "150 K": 0.136, "200 K": 0.137, "250 K": 0.138, "300 K": 0.139, "400 K": 0.139, "500 K": 0.139, "600 K": 0.139}, "notes_on_the_results": {"cautions": ["In this cell, some interpolated modes away from Γ are imaginary, and are left out."]}}, "dielectric_response": {"method": "Perturbation theory in r²SCAN+rVV10 by our DFT code, on one shifted k-point, with the ions' part from the harmonic modes at Γ. One soft mode can dominate that part in a cell.", "known_error": "These weren't checked against measurements, and defect levels in a quenched cell's gap can inflate them. In 99 chalcogenide cells the electronic constant was a median 6% above that of a method in VASP, and the static one 9%. In this cell, the program warned that the k-points may be too few for this response.", "electronic_dielectric_constant": 18.4, "static_dielectric_constant": 49.0, "mean_born_charges_e": {"Ge": 2.48, "In": 3.16, "Te": -0.85}}, "run_times": ["r²SCAN+rVV10 relaxation, perturbation theory with a field and Allen–Feldman sums in our DFT code (100 atoms): 3,888 s on 16 vCPUs (AMD EPYC)."]}